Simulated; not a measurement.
{"step": "H2* + Cl* → HCl* + H*", "face": "δ-Ni₂Si(100)", "about": "Part of a network of reactions for the thermal atomic layer deposition of Ni2Si on itself. The slab was cut from the crystal at rev-vdW-DF2's lattice (a = 5.016, b = 3.715, c = 7.040 Å), and is 6.9 Å thick, with its lowest 44% of atoms held and Ni outermost. In rev-vdW-DF2 it had the lowest surface energy, by only 1 to 3%, of 57 endings of 9 low-index faces that aren't polar, each in its smallest cell, at chemical potentials midway between those of the film's equilibria with its two neighbouring solids. In rev-vdW-DF2's tests of this slab with Cl, CO and an adatom, a finer k-mesh than the energies' moved an energy of adsorption by up to 0.007 eV (0.5%), a wider cell (where the site was the same) by 0.009 eV (0.7%), and more held layers by 0.07 eV (5.0%), where the percentages are of those energies' mean size. The film is taken to be this form of the crystal, though it may grow in another, or be amorphous.", "method": "Plane-wave PAW DFT in our DFT code. rev-vdW-DF2 made the structures and vibrations, from starts that learned potentials proposed, and r²SCAN+rVV10, optB88-vdW and RPBE are single points on those structures. optB88-vdW is close kin to rev-vdW-DF2, so their agreement shows little, and RPBE has no dispersion, so it binds large fragments too weakly. A star marks what is adsorbed. Each fragment is alone in its cell on a clean face, where a film that grows is crowded and rough. Energies are electronic, with no zero-point energy unless they say so. The slab is Ni48Si24, with its lowest 32 atoms held, in a cell of 1.05 nm² by 22.5 Å, with a dipole correction. Its k-mesh is 2×2 shifted for structures and 3×3 for energies, which are extrapolated from a Gaussian smearing of 0.2 eV. Each energy had a search for lower electronic states. rev-vdW-DF2's also tested for a magnet, and the other methods have spin only where it found one. Wavenumbers are with the slab held still, so by the reduced mass the stretch of a bond to one of its atoms is too low, by up to about half where that atom is much the lighter. Reactants and products are each at their lowest found, and apart, from runs that aren't among those timed here. For a metal complex that any cycle doses, a whole silane, H2, O2, O3 and N2O, that is only among the forms in which it lands from the gas. Atoms count as bonded within 1.22 times the sum of their covalent radii plus 0.1 Å, and hollows of different stacking aren't told apart.", "search": "The learned potential PET-MAD began 18 scans and 40 guesses with the bonds half made, and refined the lowest, which it also tried at 24 other places. Another learned potential climbed from 32 copies of the lowest tops. DFT tried 1 of the lowest paths, and a lower one may exist. Moves between sites and conformers are taken to be faster than the step. One calculator jumped between all these structures, which is the likely cause of any warning on its trajectory's energy.", "known_errors": ["Against 15 barriers of small molecules on Ru, Rh, Ir and NiAl, derived from measurements (three are those of functionals that match molecular beams, one of them RPBE), the mean absolute error was 0.41 eV (46% of the mean size) in rev-vdW-DF2, 0.50 (55%) in r²SCAN+rVV10, 0.35 (39%) in optB88-vdW and 0.16 (18%) in RPBE. On average rev-vdW-DF2 put the 7 from the gas 0.56 eV (77%) too low, the 5 splittings on the surface 0.29 eV (31%) too low and the 3 recombinations 0.28 eV (22%) too high. In rev-vdW-DF2, 29 differences between them of over 0.2 eV (0.87 on average) were 58% off, and 86% had the right sign. So rev-vdW-DF2 missed our pass mark (0.2 eV and 25%, with differences under 50% off and 85% right in sign). RPBE met it. Trends between faces are barely tested. No measured case had a halogen, a precursor or a large ligand, or was on Mo or a silicide.", "A random 162 steps were searched again on PET-MAD alone, about three times as hard and from another seed. In rev-vdW-DF2 its top was over 0.1 eV lower (about 14% of a typical barrier) in 24, and that much higher in 11. Only 10 of the lower ones were converged saddles that lead to the products, and those were at most 0.5 eV lower.", "As a test of the program alone, VASP made r²SCAN+rVV10 single points on the same structures for 1099 steps of smaller fragments without spin. Its barriers differed from our DFT code's by a mean 0.004 eV (0.6% of their mean size), and by at most 0.03."], "outcome": "On the lowest proposed path DFT couldn't converge this step's saddle, so the barrier is only an estimate, which may be too high or too low. The top is no stationary point: DFT relaxed it with its reacting coordinates held where PET-MAD's path was highest, and with springs on any other bond within the adsorbate that was about to part. ", "reaction_energy_eV": {"rev-vdW-DF2": 1.11, "r²SCAN+rVV10": 1.2, "optB88-vdW": 1.12, "RPBE": 0.95, "range": "0.25 eV, 23% of their mean size (0.09 eV without RPBE)", "signs": "agree"}, "in_rev-vdW-DF2": {"apart": {"H2*": "H to 1 Ni (×2)", "Cl*": "Cl to 2 Ni", "HCl*": "Cl to 1 Ni", "H*": "H to 2 Ni"}, "at_the_top": {"bonds_to_the_slab_Å": {"H2–Ni(s)": [1.59], "Cl3–Ni(s)": [2.29]}, "own_bonds_Å": {"H1–Cl3": 1.46}, "bader_charge_e": -0.34, "bader_charges_e": {"H1": 0.26, "H2": -0.23, "Cl3": -0.37}, "work_function_eV": {"clean": 4.95, "with_it": 5.08}, "d_band_centre_of_the_bonded_atoms_when_clean_eV": -1.33, "largest_move_of_a_slab_atom_Å": 0.39, "wavenumbers_cm-1": "299i 53 119 196 413 528 725 1088 1488", "structure_Å": "H1 0.00 0.00 1.51; H2 -0.09 1.30 0.99; Cl3 0.69 -1.14 2.09; Ni(s) -1.15 0.59 0.04; Ni(s) 1.38 -1.91 0.05"}}, "run_times": ["a search for a fragment's poses with the learned potential PET-MAD (74 atoms): 314 s on 16 vCPUs (AMD EPYC).", "a search for a step's saddles with the learned potential PET-MAD (75 atoms): 1,841 s on 16 vCPUs (AMD EPYC).", "rev-vdW-DF2 search for a saddle and its ends in our DFT code, with the learned potential PET-MAD choosing the steps, 2 runs (75 atoms): 278 to 2,814 s each on 16 vCPUs (AMD EPYC, Intel Xeon).", "rev-vdW-DF2 relaxation of a slab in our DFT code (72 atoms): 23 s on 16 vCPUs (AMD EPYC).", "rev-vdW-DF2 single point on a slab in our DFT code, with a search for lower electronic states, 3 runs (72 to 75 atoms): 21 to 210 s each on 16 vCPUs (AMD EPYC).", "r²SCAN+rVV10 single point on a slab in our DFT code, with a search for lower electronic states, 2 runs (72 to 75 atoms): 89 to 520 s each on 16 vCPUs (AMD EPYC, Intel Xeon).", "optB88-vdW single point on a slab in our DFT code, with a search for lower electronic states, 2 runs (72 to 75 atoms): 32 to 41 s each on 16 vCPUs (AMD EPYC).", "RPBE single point on a slab in our DFT code, with a search for lower electronic states, 2 runs (72 to 75 atoms): 26 to 32 s each on 16 vCPUs (AMD EPYC).", "searches for saddles and their ends with a learned potential, and not DFT (75 atoms): 23 s on one shared H100.", "rev-vdW-DF2 force constants of an adsorbate by finite differences in our DFT code (75 atoms): 188 s on 16 vCPUs (AMD EPYC)."]}